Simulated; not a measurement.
{"formula": "LiCd2InSe4", "space_group": "Cm", "property": "refractive index and optical absorption", "method": {"name": "r²SCAN+rVV10 by independent particles, moved to HSE06's gap, without excitons, local fields, phonons or spin–orbit coupling", "program": "dft", "known_error": "In our tests on 54 crystals with direct gaps over 1.2 eV, it missed the refractive index measured below the gap by 3% on average, while Abbe numbers were about a quarter too high, and absorption near the edge was often only half the measured."}, "notes": ["The onsets share the error of HSE06's gap. In our tests on 150 semiconductors to which it gave 1 to 4 eV, HSE06 missed the measured gap by 0.3 eV on average, and was up to about 1 eV too narrow in ionic ones.", "The remaining notes are on the crystal's structure and ground state.", "The gap in r²SCAN+rVV10 is typically 20 to 30% too narrow, by our tests."], "caution": "Some of these results are doubtful; see the notes after them.", "values": {"refractive_index_at_long_wavelengths": 2.41, "electronic_permittivity": 5.79, "refractive_index_at_589_nm": 2.61, "refractive_index_at_589_nm_by_polarisation": {"along b": 2.56, "at 10° from c": 2.61, "at 18° from a": 2.66}, "birefringence_at_long_wavelengths": 0.042, "birefringence_at_589_nm": 0.103, "abbe_number": null, "onset_of_direct_absorption_at_1_per_μm_eV": 1.79, "onset_above_band_gap_eV": 0.09, "onset_of_direct_absorption_at_10_per_μm_eV": 3.31, "direct_absorption_at_589_nm_per_μm": 3.5, "efficiency_of_an_ideal_solar_cell_0.5_μm_thick_by_direct_absorption_percent": 25.6}, "structure": {"cell": {"a": 15.678, "b": 4.241, "c": 7.392, "beta": 117.95}, "sites": [["Li", "2a", 0, 0, 0], ["Cd", "2a", 0.2463, 0, 0.8887], ["Cd", "2a", 0.7476, 0, 0.4203], ["In", "2a", 0.4993, 0, 0.4689], ["Se", "2a", 0.0534, 0, 0.7123], ["Se", "2a", 0.3109, 0, 0.2962], ["Se", "2a", 0.5594, 0, 0.2035], ["Se", "2a", 0.8195, 0, 0.8141]], "relaxed_in": "r²SCAN+rVV10", "starting_structure": "a calculated one, made by putting other elements into a structure from the Materials Project or the Crystallography Open Database and relaxing it with the learned potential PET-OMat"}, "ground_state": {"method": "r²SCAN+rVV10", "program": "dft", "energy_above_hull_meV_per_atom": 17, "magnetic_order": "none"}, "notes_on_the_results": {"notes": ["Every transition is moved up by 0.49 eV, which makes the least direct gap 1.70 eV, as in HSE06. That is also its band gap.", "The transition across r²SCAN+rVV10's least direct gap, at Γ, is allowed: its Kane energy 2|p|²/m is 1.66 eV, as a mean over polarisations. Another strong transition lies only 0.06 eV higher, and isn't counted.", "Some polarisation reaches 1 per μm at 1.73 eV, and at 1.87 eV all of them do, a spread of 0.15 eV. The first polarisation lies along b and the last at 44° from a, 90° apart.", "Up to 9 eV, the mean ε₂, smoothed by 0.1 eV, has peaks of 8.2 at 5.1 eV and 8.0 at 6.7 eV.", "Light of 589 nm lies above the direct gap, so the index there is the real part of a complex one, which we haven't tested and which can change fast with the wavelength. The mean index doesn't rise from 656 nm to 486, where it is 2.65 and 2.62, so it has no Abbe number.", "Sunlight (AM1.5G) offers 22.5 mA/cm² above the band gap of 1.70 eV, of which a film 500 nm thick on a mirror, with no reflection at its front, absorbs 19.9. With only the radiative loss of a perfect absorber with that gap, a film's efficiency would be 25.6%.", "Spin–orbit coupling, which is left out, narrows the band gap by 0.09 eV, and may move the onsets by as much."]}, "run_times": {"this_property": ["HSE06 single point with band energies (8 atoms, 80 k-points, bands at 2 k-points): 19 s on 16 vCPUs (AMD EPYC).", "r²SCAN+rVV10 single point with independent-particle optics (8 atoms, 80 k-points, 100 bands, k·p interpolation between the k-points): 82 s on 4 vCPUs (Intel Xeon).", "r²SCAN+rVV10 single point with independent-particle optics (8 atoms, 80 k-points, 1 k-point for the optics, 13 empty bands): 56 s on 4 vCPUs (Intel Xeon).", "Together these used 14 vCPU-minutes."]}}